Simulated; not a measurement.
{"formula": "ZrMn4Al", "space_group": "F-43m", "property": "surface energy and work function", "of": {"face": "(1 1 0)", "termination": "half a plane of Mn, with ZrMn2Al at 1.26 Å beneath it as cut"}, "method": {"name": "r²SCAN on a slab", "program": "dft", "known_error": "In our r²SCAN tests on four faces of Fe and Ni, work functions were 0.25 to 1.0 eV too low, and Fe's mean surface energy matched measurement; other magnets' are untested."}, "notes": ["The slab was started in the crystal's magnetic order, and no other was tried at the face.", "The surface stress is rough: in our test on one face of a metal, it went from 0.8 to 1.9 N/m with the mesh and the thickness.", "The moments are sizes, for each element's outermost atoms, however deep those lie. Each is within a sphere whose radius is about 0.4 of its atom's shortest bond, so a change in that bond at the face changes the value by that alone.", "The cut leaves half of one plane on each side, and a face that ends in a whole plane can have very different values.", "The slab is bare and stoichiometric. A learned potential (PET-OMat) chose its cut and starting positions, from which r²SCAN relaxed it. A reconstruction may have been missed, and no other thickness was tried.", "The remaining notes are on the crystal's structure and ground state.", "r²SCAN can give a metal moments that are too large, or that the real one lacks, and can choose the wrong order."], "caution": "The crystal's structure or ground state is in some doubt; see the notes after the results.", "structure": {"cell": {"a": 7.09}, "sites": [["Zr", "4a", 0, 0, 0], ["Mn", "16e", 0.6235, 0.6235, 0.6235], ["Al", "4c", 0.25, 0.25, 0.25]], "relaxed_in": "r²SCAN", "starting_structure": "a calculated one from the Alexandria database", "slab": {"atoms": 36, "thickness_A": 15.1, "surface_cell": {"a": 5.04, "b": 7.0, "gamma": 90.0}}}, "values": {"surface_energy_J_per_m2": 1.67, "work_function_eV": 3.87, "tensile_surface_stress_averaged_over_directions_N_per_m": 0.1, "outer_atoms_move_out_from_slab_middle_A": {"Mn": 0.1}, "moment_within_spheres_of_topmost_atoms_μB": {"Mn": 3.99}, "their_moment_within_spheres_in_the_crystal_μB": {"Mn": 2.87}}, "ground_state": {"method": "r²SCAN", "program": "dft", "energy_above_hull_meV_per_atom": 82, "magnetic_order": "antiferromagnetic"}, "notes_on_the_results": {"notes": ["The cut breaks 22.7 Mn–Al (2.97 Å), 17.0 Mn–Mn (2.45 to 2.53 Å), 17.0 Zr–Mn (2.94 to 2.95 Å) and 5.7 Zr–Al (3.07 Å) bonds per nm², for the two new faces together.", "Another cut of this face gives 1.72 J/m², as the mean of its two sides.", "The remaining notes are on the crystal's structure and ground state.", "In its magnetic order, a distortion strains the crystal by up to 1.3% and shifts atoms by up to 0.04 Å, which is averaged out in the structure that is given."]}, "run_times": {"this_property": ["The learned potential PET-OMat, first guess at the structure, which DFT may not use (12 atoms): 11 s on 4 vCPUs (AMD EPYC).", "The learned potential PET-OMat, screening and relaxations of candidate slabs, 3 runs (at most 96 atoms): from 53 s (1 face) to 1.9 min (7 faces) on 16 vCPUs, summing to 3.8 min.", "r²SCAN relaxation in a fixed cell, 6 runs (spin-polarised, cell with vacuum): from 1.9 min (36 atoms, 48 k-points, 6 steps) to 8.5 min (36 atoms, 48 k-points, 8 steps) on 16 vCPUs, summing to 29 min.", "r²SCAN single point, 11 runs (spin-polarised): from 48 s (12 atoms, 1,210 k-points) to 5.2 min (36 atoms, 88 k-points, cell with vacuum) on 16 vCPUs, summing to 29 min.", "Together these used 17 vCPU-hours.", "These runs were for 6 cuts of its faces together."]}}